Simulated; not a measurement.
{"formula": "ScRuCu2", "space_group": "P4/mmm", "property": "electric field gradients and quadrupole couplings", "method": {"name": "r²SCAN", "program": "dft", "known_error": "In our tests on 74 crystals, none a known magnet or with a U, 83 quadrupole couplings lay typically 10% from the measured ones, but small ones can be far off, and in four salts with nearly degenerate d orbitals Fe's Mössbauer splittings were mostly 1.6 to 3 times too large."}, "notes": ["The gradients are for atoms at rest. Vzz is the tensor's principal value of largest size. A coupling is the size of eQVzz/h, for the isotope's tabulated quadrupole moment Q (Stone, IAEA, INDC(NDS)-0833, 2021).", "The gradients are those of the magnetic state, whose order, uneven filling of the orbitals or slight distortion can give a site a gradient or an asymmetry that the structure's symmetry forbids. Where it makes a site's atoms differ, the largest is given. An NQR line leaves out the hyperfine field of that order, which would split it.", "The remaining notes are on the crystal's structure and ground state.", "r²SCAN can give a metal moments that are too large, or that the real one lacks, and can choose the wrong order."], "caution": "Some of these results are doubtful; see the notes after them.", "values": {"sites": {"Sc": {"Vzz_1e21_V_per_m2": 1.99, "asymmetry": 0.0, "isotope": "45Sc", "quadrupole_coupling_size_MHz": 10.6, "highest_NQR_line_MHz": 2.26}, "Ru": {"Vzz_1e21_V_per_m2": -4.42, "asymmetry": 0.0, "isotope": "101Ru", "quadrupole_coupling_size_MHz": 49.2, "highest_NQR_line_MHz": 14.7}, "Cu": {"Vzz_1e21_V_per_m2": 4.53, "asymmetry": 0.54, "Vzz_axis": "at right angles to c", "isotope": "63Cu", "quadrupole_coupling_size_MHz": 24.1, "highest_NQR_line_MHz": 12.6}}}, "structure": {"cell": {"a": 3.754, "c": 3.966}, "sites": [["Sc", "1a", 0, 0, 0], ["Ru", "1c", 0.5, 0.5, 0], ["Cu", "2e", 0, 0.5, 0.5]], "relaxed_in": "r²SCAN", "starting_structure": "a calculated one from the Alexandria database"}, "ground_state": {"method": "r²SCAN", "program": "dft", "energy_above_hull_meV_per_atom": 89, "magnetic_order": "ferromagnetic"}, "notes_on_the_results": {"notes": ["By Löwdin's projections, Cu's d orbitals hold 9.70 electrons, and dxy + dx²−y² − (dxz + dyz)/2 − dz² is 0.00, with z along the axis of Vzz. These counts move charge from anions to cations, so they compare only between sites with like neighbours, and to about 0.03 electron. A positive imbalance makes Vzz more positive, but uneven p orbitals, which aren't counted, often outweigh it.", "At Sc and Ru, a coarser mesh of k-points may change the gradient by up to a quarter, or by 0.04 × 10²¹ V/m² where it is small.", "The remaining notes are on the crystal's structure and ground state.", "The ground state leaves out spin–orbit coupling, which is strong on Ru, and can change or remove the moments, and with them the order and any gap."]}, "run_times": {"this_property": ["r²SCAN single point with electric field gradients, 2 runs (4 atoms, spin-polarised): 38 s (6,776 k-points) and 1.9 min (17,640 k-points) on 16 vCPUs (Intel Xeon).", "r²SCAN single point (4 atoms, 4,608 k-points, spin-polarised): 76 s on 4 vCPUs (Intel Xeon).", "Together these used 45 vCPU-minutes."]}}